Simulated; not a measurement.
{"formula": "In2PaCl6", "space_group": "P2_1/c", "property": "band gap", "method": {"name": "HSE06, without phonons or spin–orbit coupling", "program": "dft", "known_error": "We have no test on such magnets, and in our tests on four magnetic dioxides of actinides HSE06 missed the measured gap by 0.3 eV on average."}, "notes": ["Spin–orbit coupling, which is left out, splits a partly filled f shell, and may change this gap markedly.", "Coordinates of k are in the reciprocal axes of the conventional cell.", "The remaining notes are on the crystal's structure and ground state.", "Few compounds of Pa have been made, so a missing competing phase is likelier than usual.", "A partly filled 5f shell has several states in r²SCAN, and a calculation can end in one that is up to 0.1 eV per atom above the lowest, with another gap and another ranking of the magnetic orders.", "r²SCAN puts the filled 5f levels of protactinium too high and the empty ones too low, so the real gap may be much wider than r²SCAN's, as it was by 1.5 to 2 eV in our tests of three dioxides.", "r²SCAN+rVV10 can choose the wrong magnetic order, or give one to a crystal that really has none."], "caution": "The crystal's structure or ground state is in some doubt; see the notes after the results.", "structure": {"cell": {"a": 7.211, "b": 7.42, "c": 12.387, "beta": 124.68}, "sites": [["In", "4e", 0.2716, 0.0683, 0.7593], ["Pa", "2a", 0, 0, 0], ["Cl", "4e", 0.1734, 0.0103, 0.254], ["Cl", "4e", 0.2367, 0.7062, 0.039], ["Cl", "4e", 0.3375, 0.1972, 0.0359]], "relaxed_in": "r²SCAN+rVV10", "starting_structure": "a calculated one from the Alexandria database"}, "values": {"band_gap_eV": 3.26, "gap_type": "indirect, but nearly direct", "valence_top_at": "zone-boundary point k = (0, 0, 0.5)", "conduction_bottom_at": "zone-boundary point k = (0.5, 0, 0)", "least_direct_gap_eV": 3.29, "least_direct_gap_at": "zone-boundary point k = (0.5, 0, 0)", "band_gap_with_spin_orbit_eV": null}, "ground_state": {"method": "r²SCAN+rVV10", "program": "dft", "energy_above_hull_meV_per_atom": 4, "band_gap_eV": 1.32, "band_gap_with_spin_orbit_eV": 1.08, "magnetic_order": "antiferromagnetic", "kind_of_order_is_decided_in_this_method": false}, "notes_on_the_results": {"notes": ["HSE06 with spin–orbit coupling isn't set up here for magnets. The change that the coupling makes in r²SCAN+rVV10 would leave a gap of 3.02 eV, but what it does to this partly filled shell there needn't hold in HSE06.", "The remaining notes are on the crystal's structure and ground state.", "The crystal's relaxation moved far from the starting structure.", "The ground state's moments on protactinium are the spins alone, without the orbital moments that spin–orbit coupling brings. The real moments on protactinium, and their order, may be quite different, or they may vanish.", "The magnetic order is undecided, since the lowest states are too close to rank with confidence. The spins lie 7.2 Å or more apart and hardly couple, so they would be paramagnetic at all but the lowest temperatures.", "The gap depends on the order: in r²SCAN+rVV10 and on the same k-points, another state, with a net moment of 1.0 μB per formula unit, has a gap that is 0.07 eV narrower."]}, "run_times": {"this_property": ["HSE06 single point with band energies (18 atoms, 18 k-points, bands at 8 k-points, spin-polarised): 19 min on 16 vCPUs (Intel Xeon).", "HSE06 single point with band energies (18 atoms, 18 k-points, bands at 8 k-points, spin-polarised): 9.4 min on 32 vCPUs (Intel Xeon).", "PBEsol+U single point, 2 runs (18 atoms, 4 k-points, spin-polarised): 17 to 27 s each on 4 vCPUs (Intel Xeon).", "PBEsol+U search for the lowest filling of the orbitals (18 atoms, 4 k-points, spin-polarised, light settings): 21 s on 4 vCPUs (Intel Xeon).", "Together these used 10 vCPU-hours."]}}